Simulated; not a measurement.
{"formula": "Ta4AlC3", "space_group": "P6_3/mmc", "property": "relaxed structure and ground state", "method": {"name": "vdW-DF-cx", "program": "VASP 6.6.1", "in_general": "The crystal is relaxed with density functional theory in VASP, a plane-wave PAW code, using vdW-DF-cx, a nonlocal van der Waals functional, with spin. DFT starts from a learned potential's guess (PET-MAD or PET-OMat) where that lies near the starting structure, and from the starting structure too where the guess goes far. A few collinear magnetic orders are tried wherever a moment survives, and the relaxation keeps the starting symmetry unless such an order lowers it. All this is at 0 K, for perfectly ordered crystals, without zero-point energy, spin–orbit coupling or a Hubbard U. VASP gives the energies, forces and stresses, and our own optimiser moves the atoms and the cell, with the stress corrected for the finite cutoff.", "caveats": ["Two forms have this group. This is β, with some Ta in trigonal prisms of C, and α is calculated apart."]}, "values": {"volume_Å3_per_atom": 12.63, "density_g_per_cm3": 12.93, "formation_energy_eV_per_atom": -0.592, "band_gap_eV": 0.0, "magnetic_order": "none"}, "structure": {"cell": {"a": 3.08, "c": 24.583}, "sites": [["Ta", "4f", "1/3", "2/3", 0.0547], ["Ta", "4f", "1/3", "2/3", 0.6593], ["Al", "2c", "1/3", "2/3", 0.25], ["C", "2a", 0, 0, 0], ["C", "4e", 0, 0, 0.1102]], "relaxed_in": "vdW-DF-cx", "starting_structure": "a calculated one from the Materials Project", "before_relaxation": {"space_group": "P6_3/mmc", "cell": {"a": 3.108, "c": 24.682}, "sites": [["Ta", "4f", "1/3", "2/3", 0.0546], ["Ta", "4f", "1/3", "2/3", 0.6592], ["Al", "2c", "1/3", "2/3", 0.25], ["C", "2a", 0, 0, 0], ["C", "4e", 0, 0, 0.1103]]}}, "notes_on_the_results": {"notes": ["Relaxed Ta₄AlC₃: space group P6_3/mmc, 16 atoms in the primitive cell, 12.63 Å³ per atom, 12.93 g/cm³", "Neighbours: Ta1 has 6 C (3 at 2.23 and 3 at 2.24 Å) and 12 Ta (6 at 3.08, 3 at 3.13 and 3 at 3.22 Å) [TaC₆ trigonal prism]. Ta2 has 3 C at 2.15 Å, 3 Al at 2.85 Å and 9 Ta (6 at 3.08 and 3 at 3.13 Å). Al has 6 Ta at 2.85 Å and 6 Al at 3.08 Å [anticuboctahedron]. C1 has 6 Ta at 2.23 Å. C2 has 6 Ta (3 at 2.15 and 3 at 2.24 Å).", "Formation energy: −0.592 eV per atom, from bcc Ta (space group Im-3m), fcc Al (space group Fm-3m) and graphite (space group P6_3/mmc).", "Magnetism: no moments. No lower state came from starting with parallel spins.", "Band gap (vdW-DF-cx): none, so it is a metal. Its electrons could fill whole bands, but these overlap the next by at least 1.59 eV. The density of states at the Fermi level, averaged over about 0.1 eV, is 0.27 per eV per atom."]}, "run_times": {"this_calculation": ["The learned potential PET-MAD, first guess at the structure, which DFT may not use (16 atoms): 8 s on 4 vCPUs (AMD EPYC).", "VASP, vdW-DF-cx single point, 4 runs (16 atoms): from 59 s (36 k-points, spin-polarised, light settings) to 94 s (338 k-points) on 32 vCPUs, summing to 5.2 min.", "The learned potential PET-OMat, finite-difference Hessian to precondition DFT's relaxation, 2 runs (16 atoms): 10 s each on 4 vCPUs (AMD EPYC).", "VASP, vdW-DF-cx relaxation, 2 runs (16 atoms): 3.1 min (200 k-points, 3 steps) and 12 min (338 k-points, 4 steps) on 32 vCPUs (AMD EPYC).", "VASP, vdW-DF-cx single point with band energies (16 atoms, 338 k-points, bands at 90 k-points): 2.9 min on 32 vCPUs (Intel Xeon).", "Together these used 12 vCPU-hours."]}}